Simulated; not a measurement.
{"formula": "HfCoRhCu", "space_group": "Pmmm", "property": "plasma frequency and Fermi velocity", "method": {"name": "r²SCAN", "program": "The DFT code and BoltzTraP2 26.3.1", "known_error": "In our tests on 28 metals, its plasma frequencies missed the measured ones by 13% in the median and were mostly too high, most of all in the magnets Fe and FeSn, at 1.7 and 2.6 times the measured."}, "notes": ["BoltzTraP2 interpolated the bands from 559 irreducible k-points. The sums over the Fermi surface are at 300 K, without spin–orbit coupling. The plasma frequency is Drude's, unscreened. All electrons are taken to have one mean free path λ, which isn't calculated. Correlations that make electrons heavier are left out.", "These are the figures of the magnetic order that is given, and can change much with that order.", "The remaining notes are on the crystal's structure and ground state.", "r²SCAN puts the magnetic metals Cr, Fe and Co too low in energy beside many of their compounds, so one that has been made can seem unstable, most of all where that element is among its competing phases.", "r²SCAN can give a metal moments that are too large, or that the real one lacks, and can choose the wrong order."], "values": {"plasma_frequency_eV": 3.79, "rms_fermi_velocity_1e5_m_per_s": 4.46, "resistivity_times_mean_free_path_1e-16_ohm_m2": 16.7, "lowest_plasma_frequency_eV": 2.88, "highest_plasma_frequency_eV": 4.36, "resistivity_times_mean_free_path_along_best_axis_1e-16_ohm_m2": 12.3, "resistivity_times_mean_free_path_along_worst_axis_1e-16_ohm_m2": 35.0, "spin_polarisation_of_current_percent": -38}, "structure": {"cell": {"a": 3.635, "b": 3.903, "c": 3.904}, "sites": [["Hf", "1a", 0, 0, 0], ["Co", "1f", 0.5, 0.5, 0], ["Rh", "1d", 0.5, 0, 0.5], ["Cu", "1g", 0, 0.5, 0.5]], "relaxed_in": "r²SCAN", "starting_structure": "a calculated one from the Alexandria database"}, "ground_state": {"method": "r²SCAN", "program": "dft", "energy_above_hull_meV_per_atom": 86, "magnetic_order": "ferromagnetic"}, "notes_on_the_results": {"notes": ["The plasma frequency is 4.36 eV along c, 3.96 along b and 2.88 along a, with a root mean square of 3.79.", "The resistivity times λ is 12.3 × 10⁻¹⁶ Ω m² along c, 14.4 along b and 35.0 along a, with a harmonic mean of 16.7.", "The mean plasma frequency is 2.11 eV for the majority spin and 3.14 eV for the minority spin, which add in squares. In these sums the two spins have 0.03 and 0.35 states per eV and atom, with root-mean-square velocities of 8.39 and 3.88 × 10⁵ m/s. With one relaxation time, the current's spin polarisation is 38%, in favour of the minority spin."]}, "run_times": {"this_property": ["r²SCAN single point with band energies, 3 runs (4 atoms, 3,744 k-points, spin-polarised): from 24 s (bands at 320 k-points) to 27 s (bands at 559 k-points) on 16 vCPUs (AMD EPYC), summing to 77 s.", "BoltzTraP2, band interpolation and Boltzmann transport, 2 runs (4 atoms): 11 s (9 bands, 225 irreducible k-points) and 13 s (10 bands, 559 irreducible k-points) on 4 vCPUs (AMD EPYC).", "Together these used 22 vCPU-minutes."]}}